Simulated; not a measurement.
{"formula": "CsCd13", "space_group": "Fm-3c", "property": "electric field gradients and quadrupole couplings", "method": {"name": "r²SCAN", "program": "dft", "known_error": "In our tests on 74 crystals, 83 quadrupole couplings of various elements lay typically 10% from the measured ones, and within 25% four times in five, though small ones can be far off."}, "notes": ["The gradients are for atoms at rest. Vzz is the tensor's principal value of largest size. A site's number counts its element's sites in the structure's order."], "values": {"sites": {"Cs": {"Vzz_1e21_V_per_m2": 0.0}, "Cd1": {"Vzz_1e21_V_per_m2": 0.0}, "Cd2": {"Vzz_1e21_V_per_m2": -4.98, "asymmetry": 0.27, "Vzz_axis": "at 33° to its shortest bond (to Cd)"}}}, "structure": {"cell": {"a": 13.94}, "sites": [["Cs", "8a", 0.25, 0.25, 0.25], ["Cd", "8b", 0, 0, 0], ["Cd", "96i", 0, 0.1207, 0.1799]], "relaxed_in": "r²SCAN", "starting_structure": "a calculated one from the Materials Project"}, "ground_state": {"method": "r²SCAN", "program": "dft", "energy_above_hull_meV_per_atom": 0, "magnetic_order": "none"}, "run_times": {"this_property": ["r²SCAN single point with electric field gradients, 2 runs (28 atoms): 20 s (5×5×5 k-mesh) and 30 s (6×6×6 k-mesh) on 16 vCPUs (Intel Xeon)."]}}